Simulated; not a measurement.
{"formula": "RbKFe2Cl8", "space_group": "C2/m", "property": "effective masses", "method": {"name": "r²SCAN+U+rVV10 without spin–orbit coupling or phonons, as the bare bands' conductivity masses, averaged over each edge's carriers at 300 K", "program": "The DFT code and BoltzTraP2 26.3.1"}, "notes": ["A carrier's mass is the harmonic mean over directions.", "The distance to the next band is the least at one k-point, among the states within 0.1 eV of the edge.", "The masses are averaged over magnetic domains.", "The moments are held in their order, which a real crystal may have lost at 300 K. Another order, even of nearly the same energy, can halve or double a heavy mass.", "Values are capped at 50 mₑ. A heavier mass is only rough, and the interpolation's noise can make it far too light.", "These masses can depend strongly on the U, and with the same U two codes differed by a quarter in one of our tests. Real carriers in such a crystal may hop as small polarons, which are left out.", "The remaining notes are on the crystal's structure and ground state.", "In our tests on five chlorides and bromides, the gap in r²SCAN with a U was up to 1.5 eV too narrow.", "r²SCAN+U+rVV10 can choose the wrong magnetic order, or give one to a crystal that really has none."], "caution": "Some of these results are doubtful; see the notes after them.", "values": {"electron_mass_mₑ": 46, "electron_masses_by_direction_mₑ": {"normal to the bc plane": 34, "along c": 49, "along b": "over 50"}, "electron_density_of_states_mass_mₑ": 17, "effective_density_of_conduction_states_at_300_K_per_cm3": 1.8e+21, "distance_to_the_next_conduction_band_of_its_spin_eV": 0.0, "hole_mass_mₑ": 3.8, "hole_masses_by_direction_mₑ": {"at 9° from the normal to the bc plane": 2.2, "along b": 4.2, "at 9° from c": 10}, "hole_density_of_states_mass_mₑ": 4.5, "effective_density_of_valence_states_at_300_K_per_cm3": 2.4e+20, "distance_to_the_next_valence_band_of_its_spin_eV": 0.01}, "structure": {"cell": {"a": 9.937, "b": 7.172, "c": 10.371, "beta": 92.1}, "sites": [["Rb", "2a", 0, 0, 0], ["K", "2c", 0, 0, 0.5], ["Fe", "4i", 0.437, 0, 0.7435], ["Cl", "4i", 0.3183, 0, 0.5597], ["Cl", "4i", 0.3288, 0, 0.9257], ["Cl", "8j", 0.0678, 0.2501, 0.7443]], "relaxed_in": "r²SCAN+U+rVV10 (U = 2.5 eV on Fe)", "starting_structure": "a calculated one from the Alexandria database"}, "ground_state": {"method": "r²SCAN+U+rVV10", "program": "dft", "energy_above_hull_meV_per_atom": 28, "magnetic_order": "antiferromagnetic"}, "notes_on_the_results": {"notes": ["Electrons: 34.3 mₑ normal to the bc plane, 49.3 along c and 65 along b, with a harmonic mean of 46.2. Their density-of-states mass, with all bands and valleys, is 17.5 mₑ. At the edge's own wavevector, the next band of its spin lies 0.04 eV higher. Among the states within 0.1 eV of the edge, that vertical distance falls to zero.", "The magnetic cell is twice as large as the crystal's primitive cell. That folds the bands, so the next band can be the same one, brought from another wavevector.", "The remaining notes are on the crystal's structure and ground state.", "The crystal's relaxation moved far from the starting structure."], "on_the_method": {"known_error": "We have no test on magnets or on bands as narrow as its electrons' and holes', whose masses depend strongly on the functional and the U, and whose real carriers often hop as small polarons."}}, "run_times": {"this_property": ["r²SCAN+U+rVV10 single point with band energies, 5 runs (24 atoms, 64 k-points, spin-polarised): from 77 s (bands at 38 k-points) to 4.1 min (bands at 249 k-points) on 16 vCPUs, summing to 12 min.", "BoltzTraP2, band interpolation and Boltzmann transport (24 atoms, 42 bands, 523 irreducible k-points): 7 s on 4 vCPUs (AMD EPYC).", "Together these used 3.3 vCPU-hours."]}}